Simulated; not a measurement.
{"formula": "YSc3(BO3)4", "space_group": "P-1", "property": "surface energy and band edges", "of": {"face": "(1 1 -2)", "termination": "4 O, with YSc3B4O4 at 0.82 Å beneath it as cut"}, "method": {"name": "r²SCAN on a slab, with HSE06 for the band edges that are marked so", "program": "dft", "known_error": "In our tests on ten faces, ionisation energies were on average 0.4 eV off in HSE06 and 0.8 in r²SCAN, and up to 1.1 and 1.7 too low (MgO), and seven faces' affinities 0.3 and 0.4 eV off on average, and up to 0.9 and 1.2; the surface energy is untested."}, "notes": ["The band edges are the crystal's own, and leave out the face's states in the gap.", "The cut breaks 8.2 Sc–O (2.07 to 2.19 Å) and 2.7 Y–O (2.27 Å) bonds per nm², for the two new faces together.", "The slab is bare and stoichiometric. A learned potential (PET-OMat) chose its cut and starting positions, from which r²SCAN relaxed it, with its middle held. A reconstruction may have been missed.", "The remaining notes are on the crystal's structure and ground state.", "The gap in r²SCAN is typically 20 to 30% too narrow, by our tests."], "values": {"surface_energy_J_per_m2": 0.93, "ionisation_energy_eV": 7.32, "electron_affinity_eV": 2.55, "ionisation_energy_hse06_eV": 8.17, "electron_affinity_hse06_eV": 1.91, "gap_at_face_eV": 4.25, "filled_surface_states_above_valence_top_eV": 0.53, "tensile_surface_stress_averaged_over_directions_N_per_m": 1.3, "outer_atoms_move_out_from_slab_middle_A": {"O": {"least": -0.16, "greatest": -0.01}}}, "structure": {"cell": {"a": 4.812, "b": 5.901, "c": 7.639, "alpha": 105.11, "beta": 90.13, "gamma": 90.04}, "sites": [["Y", "1a", 0, 0, 0], ["Sc", "1b", 0, 0, 0.5], ["Sc", "1e", 0.5, 0.5, 0], ["Sc", "1h", 0.5, 0.5, 0.5], ["B", "2i", 0.0025, 0.4933, 0.7461], ["B", "2i", 0.4973, 0.9966, 0.2588], ["O", "2i", 0.1436, 0.3534, 0.6007], ["O", "2i", 0.1512, 0.6267, 0.8909], ["O", "2i", 0.2124, 0.997, 0.2637], ["O", "2i", 0.2847, 0.4955, 0.2509], ["O", "2i", 0.3513, 0.8536, 0.6061], ["O", "2i", 0.3721, 0.1506, 0.8874]], "relaxed_in": "r²SCAN", "starting_structure": "a guess, made by putting other elements into another crystal's structure, and relaxing or resizing it with learned potentials", "slab": {"atoms": 120, "thickness_A": 17.1, "surface_cell": {"a": 7.62, "b": 9.62, "gamma": 90.0}}}, "ground_state": {"method": "r²SCAN", "program": "dft", "energy_above_hull_meV_per_atom": 14, "magnetic_order": "none"}, "run_times": {"this_property": ["The learned potential PET-OMat, first guess at the structure, which DFT may not use (20 atoms): 15 s on 4 vCPUs (AMD EPYC).", "The learned potential PET-OMat, screening and relaxations of candidate slabs, 4 runs: from 92 s (at most 128 atoms, 1 face) to 20 min (at most 128 atoms, 14 faces) on 16 vCPUs (AMD EPYC), summing to 31 min.", "r²SCAN relaxation in a fixed cell, 6 runs (cell with vacuum): from 19 s (40 atoms, 12 k-points, 5 steps) to 57 s (120 atoms, 6 k-points, 6 steps) on 16 vCPUs (AMD EPYC), summing to 3.2 min.", "r²SCAN single point, 12 runs: from 5 s (20 atoms, 81 k-points) to 44 s (120 atoms, 9 k-points, cell with vacuum) on 16 vCPUs (AMD EPYC), summing to 3.9 min.", "r²SCAN single point (40 atoms, 6 k-points, cell with vacuum): 22 s on 4 vCPUs (AMD EPYC).", "r²SCAN single point with band energies, 3 runs (cell with vacuum): from 51 s (60 atoms, 15 k-points, bands at 29 k-points) to 77 s (120 atoms, 9 k-points, bands at 17 k-points) on 16 vCPUs (AMD EPYC), summing to 3.3 min.", "r²SCAN single point with band energies, 2 runs (20 atoms, bands at 1 k-point): 7 s (24 k-points) and 10 s (45 k-points) on 4 vCPUs (AMD EPYC).", "HSE06 single point with band energies (20 atoms, 24 k-points, bands at 2 k-points): 15 s on 16 vCPUs (AMD EPYC).", "HSE06 single point, 3 runs (cell with vacuum): from 37 s (40 atoms, 6 k-points) to 86 s (80 atoms, 4 k-points) on 16 vCPUs (AMD EPYC), summing to 3.4 min.", "Together these used 12 vCPU-hours.", "These runs were for 3 cuts of its faces together."]}}